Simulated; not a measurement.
{"formula": "Ba8IrAgAu2", "space_group": "P2/m", "property": "Bader charges", "method": {"name": "r²SCAN, with Bader's analysis of the density", "program": "our DFT code", "known_error": "In our tests on over 100 crystals, our DFT code's and VASP's mean charges of an element differed by 0.01 e in the median, and by about 0.3 e at most, in perchlorates, where our DFT code's match a calculation with all the electrons."}, "notes": ["Sites are numbered by element in the order of the structure's list, and are given only where an element's atoms differ by 0.05 e or more.", "A Bader charge is not an oxidation state: in a salt it's usually smaller, and in an alloy it also counts how the atoms share the space.", "Our own script averages the atoms' charges, and gives any maximum of the density on a bond between two like atoms of a non-metal or metalloid to those atoms.", "Electrons between the atoms, as in an electride, count as an atom's unless the density has a maximum there.", "The values leave out spin–orbit coupling."], "structure": {"cell": {"a": 7.662, "b": 9.625, "c": 7.752, "beta": 90.09}, "sites": [["Ba", "2m", 0.2723, 0, 0.7065], ["Ba", "2n", 0.2942, 0.5, 0.6835], ["Ba", "4o", 0.2052, 0.2293, 0.1847], ["Ir", "1a", 0, 0, 0], ["Ag", "1b", 0, 0.5, 0], ["Au", "2l", 0.5, 0.2443, 0.5]], "relaxed_in": "r²SCAN", "starting_structure": "a calculated one from the Alexandria database"}, "values": {"mean_charges_e": {"Ba": 0.91, "Ir": -2.23, "Ag": -1.57, "Au": -1.75}, "charges_of_unlike_sites_e": {"Ba1": 0.89, "Ba2": 0.96, "Ba3": 0.9}, "mean_basin_volumes_Å3": {"Ba": 44.2, "Ir": 50.2, "Ag": 56.5, "Au": 55.7}}, "ground_state": {"method": "r²SCAN", "program": "our DFT code", "energy_above_hull_meV_per_atom": 8, "magnetic_order": "none"}, "run_times": {"this_property": ["Our DFT code, r²SCAN single point with Bader charges (12 atoms, 160 k-points): 31 s on 16 vCPUs (Intel Xeon)."]}}